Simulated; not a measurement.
{"formula": "AuZn5", "space_group": "Cm", "property": "relaxed structure and formation energy", "method": {"name": "r²SCAN", "program": "dft", "known_error": "On alloys and other crystals with few anions or none in our tests, it missed measured formation enthalpies by 0.05 eV per atom and volumes by 1.5% on average. Its competing phases and elements may have used any of our builds. Put on one zero, their energies agreed within 0.13 meV per atom in nine of ten, but about one magnetic run in fifty ended in another state."}, "notes": ["A learned potential took the relaxation's first steps, and DFT finished it. No distortion of lower symmetry was looked for, except any that an order of spins or orbitals brings, so the crystal may be unstable against one.", "The values with spin–orbit coupling rest on a further run, with no atom moved. All the others leave it out.", "The hull is built from a list of measured and predicted phases of these elements, in the same method. Most of those were relaxed by a learned potential and then loosely by DFT, which in a few left the potential's cell as it was.", "In our tests the cohesive energies of 22 transition metals missed by 0.4 eV per atom on average, and a compound carries its elements' errors in proportion.", "The states at the Fermi level are averaged over about 0.1 eV.", "A label such as Zn1 counts that element's sites, in the structure's order.", "The formation energy is relative to fcc Au and hcp Zn."], "caution": "Some of these results are doubtful; see the notes after them.", "values": {"formation_energy_eV_per_atom": -0.089, "energy_above_hull_meV_per_atom": 31, "cohesive_energy_eV_per_atom": 1.89, "band_gap_eV": 0.0, "states_at_fermi_level_per_eV_per_atom": 0.18, "unenhanced_sommerfeld_coefficient_mJ_per_K2_per_mol_of_atoms": 0.43, "density_g_per_cm3": 9.87, "volume_Å3_per_atom": 14.68, "magnetic_order": "none", "formation_energy_with_spin_orbit_eV_per_atom": -0.095, "band_gap_with_spin_orbit_eV": 0.0, "states_at_fermi_level_with_spin_orbit_per_eV_per_atom": 0.18, "dimensions_of_bonding": 3, "is_polar": true, "nearest_neighbours_Å": {"Zn–Zn": 2.63, "Au–Zn": 2.67}, "neighbours": {"Au": "10 Zn at 2.67 to 2.84 Å and 2 Au at 2.85 Å [anticuboctahedron]", "Zn1": "11 Zn at 2.66 to 2.85 Å and 1 Au at 2.71 Å [anticuboctahedron]", "Zn2": "10 Zn at 2.63 to 2.85 Å and 2 Au at 2.79 Å [anticuboctahedron]", "Zn3": "10 Zn at 2.63 to 2.85 Å and 2 Au at 2.73 Å [anticuboctahedron]", "Zn4": "10 Zn at 2.67 to 2.85 Å and 2 Au at 2.84 Å [anticuboctahedron]", "Zn5": "3 Au (1 at 2.67 and 2 at 2.70 Å) and 9 Zn at 2.70 to 2.85 Å [anticuboctahedron]"}, "lowest_mixture_of_other_formulas": [{"formula": "AuZn3", "space_group": "Pm-3n", "share_of_atoms": 0.667, "formation_energy_eV_per_atom": -0.18, "structure_is_from": "the Materials Project"}, {"formula": "Zn", "share_of_atoms": 0.333}], "energy_above_that_mixture_meV_per_atom": 31}, "structure": {"cell": {"a": 9.839, "b": 2.845, "c": 6.45, "beta": 102.65}, "sites": [["Au", "2a", 0, 0, 0], ["Zn", "2a", 0.0581, 0, 0.6081], ["Zn", "2a", 0.334, 0, 0.6674], ["Zn", "2a", 0.3925, 0, 0.288], ["Zn", "2a", 0.6723, 0, 0.3392], ["Zn", "2a", 0.723, 0, 0.9448]], "relaxed_in": "r²SCAN", "before_relaxation": {"source": "a calculated one from the Alexandria database", "space_group": "Cm", "cell": {"a": 10.048, "b": 2.943, "c": 6.427, "beta": 103.52}, "sites": [["Au", "2a", 0, 0, 0], ["Zn", "2a", 0.0584, 0, 0.6065], ["Zn", "2a", 0.3345, 0, 0.667], ["Zn", "2a", 0.3932, 0, 0.2882], ["Zn", "2a", 0.6735, 0, 0.3414], ["Zn", "2a", 0.7222, 0, 0.9439]]}}, "notes_on_the_results": {"notes": ["Another structure of this formula, one from Alexandria in space group P-62m, lies 29 meV per atom below the crystal. That structure has a formation energy of −0.118 eV per atom and 14.5 Å³ per atom, and is listed with 6 atoms in its primitive cell. On its own mesh of k-points, that structure's gap is zero in r²SCAN.", "No lower state came from starting with parallel spins."]}, "run_times": {"relaxation_and_ground_state": ["The learned potential PET-MAD, first guess at the structure, which DFT may not use (6 atoms): 11 s on 4 vCPUs (AMD EPYC).", "r²SCAN single point, 5 runs (6 atoms): from 13 s (120 k-points, spin-polarised) to 53 s (960 k-points) on 4 vCPUs (Intel Xeon), summing to 2.8 min.", "r²SCAN relaxation, 2 runs (6 atoms): 11 s (480 k-points, 6 steps) and 24 s (960 k-points, 4 steps) on 16 vCPUs.", "r²SCAN single point with band energies (6 atoms, 480 k-points, bands at 676 k-points): 26 s on 16 vCPUs (Intel Xeon).", "r²SCAN single point with density of states (6 atoms, 225 k-points, 1,800-point k-mesh for the density of states): 15 s on 16 vCPUs (Intel Xeon).", "r²SCAN+SOC single point with density of states (6 atoms, 225 k-points, 1,800-point k-mesh for the density of states): 54 s on 16 vCPUs (Intel Xeon).", "Together these used 47 vCPU-minutes."]}}